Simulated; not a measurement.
{"formula": "Bi2MgTiO6", "space_group": "P2_1/c", "property": "electric field gradients and quadrupole couplings", "method": {"name": "r²SCAN", "program": "dft", "known_error": "In our tests on 74 crystals, 83 quadrupole couplings of various elements lay typically 10% from the measured ones, and within 25% four times in five, though small ones can be far off."}, "notes": ["The gradients are for atoms at rest. Vzz is the tensor's principal value of largest size. A coupling is the size of eQVzz/h, for the isotope's tabulated quadrupole moment Q (Stone, IAEA, INDC(NDS)-0833, 2021, and for Bi arXiv:2503.19488). A site's number counts its element's sites in the structure's order. The gradients are calculated with harder PAW data than usual, which can change the gradients at elements other than Bi by about a tenth.", "Spin–orbit coupling is left out, which can move the gradients at and beside Bi. In our tests it moved some heavy elements' by next to nothing, and Bi's in Bi₂Se₃ by over half.", "The remaining notes are on the crystal's structure and ground state.", "With spin–orbit coupling a gap in r²SCAN is usually too narrow, so it needn't be nearer the real one than the gap without."], "structure": {"cell": {"a": 5.44, "b": 5.672, "c": 9.497, "beta": 124.65}, "sites": [["Bi", "4e", 0.2407, 0.0471, 0.7487], ["Mg", "2a", 0, 0, 0], ["Ti", "2d", 0.5, 0, 0.5], ["O", "4e", 0.1567, 0.1891, 0.4544], ["O", "4e", 0.2662, 0.7078, 0.4509], ["O", "4e", 0.3543, 0.0293, 0.2566]], "relaxed_in": "r²SCAN", "starting_structure": "a calculated one from the Alexandria database"}, "values": {"sites": {"Bi": {"Vzz_1e21_V_per_m2": -14.0, "asymmetry": 0.26, "Vzz_axis": "at 44° to its shortest bond (to O)", "isotope": "209Bi", "quadrupole_coupling_size_MHz": 142, "highest_NQR_line_MHz": 23.6}, "Mg": {"Vzz_1e21_V_per_m2": -0.3, "asymmetry": 0.72, "isotope": "25Mg", "quadrupole_coupling_size_MHz": 1.42, "highest_NQR_line_MHz": 0.394}, "Ti": {"Vzz_1e21_V_per_m2": 0.47, "asymmetry": 0.48, "isotope": "49Ti", "quadrupole_coupling_size_MHz": 2.79, "highest_NQR_line_MHz": 0.582}, "O1": {"Vzz_1e21_V_per_m2": -1.65, "asymmetry": 0.1, "isotope": "17O", "quadrupole_coupling_size_MHz": 1.02, "highest_NQR_line_MHz": 0.306}, "O2": {"Vzz_1e21_V_per_m2": -1.8, "asymmetry": 0.41, "isotope": "17O", "quadrupole_coupling_size_MHz": 1.11, "highest_NQR_line_MHz": 0.324}, "O3": {"Vzz_1e21_V_per_m2": 3.23, "asymmetry": 0.2, "isotope": "17O", "quadrupole_coupling_size_MHz": 2.0, "highest_NQR_line_MHz": 0.594}}}, "ground_state": {"method": "r²SCAN", "program": "dft", "energy_above_hull_meV_per_atom": 33, "magnetic_order": "none"}, "notes_on_the_results": {"notes": ["By Löwdin's projections, Bi's p orbital along the axis of Vzz holds 0.54 electrons, and the two across it 0.53 each on average. These counts move charge from anions to cations, so they compare only between sites with like neighbours, and to about 0.03 electron. In our tests an imbalance of under 0.2 electron followed the gradient poorly.", "The remaining notes are on the crystal's structure and ground state.", "Another structure of this formula, one from the Materials Project in space group R3, lies 19 meV per atom below the crystal.", "Without spin–orbit coupling, a wide gap in r²SCAN of an oxide of Bi is typically within about 10% of the measured edge of absorption."]}, "run_times": {"this_property": ["r²SCAN single point with electric field gradients (20 atoms, 168 k-points, 800 eV cutoff): 20 s on 16 vCPUs (AMD EPYC).", "r²SCAN single point (20 atoms, 168 k-points): 12 s on 16 vCPUs (AMD EPYC).", "Together these used 8.5 vCPU-minutes."]}}